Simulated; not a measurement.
{"formula": "Pd2Pt5In", "space_group": "Pbam", "property": "optical response and colour of a metal", "method": {"name": "r²SCAN", "program": "dft", "known_error": "In our tests on 21 metals, its reflectance near 633 nm missed the measured one by 4 percentage points in the median, but by 19 to 28 in copper, TiN and AuAl₂, and in an earlier test by 38 in VN."}, "notes": ["The spectrum is that of independent particles, without local fields or spin–orbit coupling. The free electrons' damping isn't calculated, but taken as 0.1 eV. The transitions between bands are smeared by 0.1 eV, and their lifetimes, which would smooth peaks and dips, are left out.", "A reflectance is a flat surface's at normal incidence, and the colour is that of its mirror reflection in daylight. They and ε are means over polarisations. The film is free-standing and has that mean ε, and the sunlight is AM1.5G. The sphere is far smaller than the wavelength, and a value for a range is a mean over photon energy.", "The lowest plasmon is taken as the first energy at which ε₁ rises through zero with an ε₂ under 2, or under 5 if that zero is sharp. The strongest peak of energy loss can lie far higher. Over 8 eV ε₁ often grazes zero, so the plasmon can be many eV wide, and another zero could have counted. Its energy hasn't been tested against measurement."], "structure": {"cell": {"a": 5.596, "b": 11.242, "c": 3.974}, "sites": [["Pd", "4g", 0.2391, 0.3777, 0], ["Pt", "2b", 0, 0, 0.5], ["Pt", "4g", 0.234, 0.1296, 0], ["Pt", "4h", 0.0165, 0.7489, 0.5], ["In", "2d", 0, 0.5, 0.5]], "relaxed_in": "r²SCAN", "starting_structure": "a calculated one from the Alexandria database"}, "values": {"unscreened_plasma_energy_of_free_electrons_eV": 3.82, "least_unscreened_plasma_energy_over_polarisations_eV": 3.44, "polarisation_of_plasmon_and_onset": "along a", "lowest_plasmon_eV": 23.81, "interband_onset_eV": null, "reflectance_percent": {"450 nm": 64, "550 nm": 68, "633 nm": 71, "650 nm": 71}, "permittivity_at_633_nm": {"ε1": -15, "ε2": 22}, "interband_ε2": {"0.5 eV": 148, "0.75 eV": 91, "1 eV": 61, "1.25 eV": 44, "1.5 eV": 33, "2 eV": 21, "3 eV": 11, "5 eV": 4.9}, "plasmonic_quality_−ε1/ε2_at_633_nm": 0.7, "colour_CIELAB": {"L*": 86, "a*": 0, "b*": 4, "C*": 4}, "sunlight_absorbed_by_an_opaque_piece_percent": 28, "daylight_through_a_10_nm_film_percent": 20, "width_of_hyperbolic_range_eV": 0.0, "absorption_of_a_small_sphere_in_water_um2_per_um3": {"400 to 700 nm": 15, "700 to 1350 nm": 2.9}, "mean_interband_ε2_from_800_to_2500_nm": 68}, "ground_state": {"method": "r²SCAN", "program": "dft", "energy_above_hull_meV_per_atom": 17, "magnetic_order": "none"}, "notes_on_the_results": {"notes": ["The free electrons' plasma energy is 3.82 eV (4.3 along a, 3.6 along b and 3.4 along c). The plasmon is given for light polarised along a, where the crystal conducts best. That polarisation's ε₁ first rises through zero at 5.42 eV, but with an ε₂ of 4.6 that is too damped to count as a plasmon. With such a loss a zero counts only if its width is under a fifth of its energy, and this one's width is 3.38 eV. The lowest zero that is sharp, or has little loss, is the plasmon at 23.81 eV.", "For light polarised along a, the ε₂ of the transitions between bands is already over 1 at 0.3 eV, the lowest energy that is looked at, so no onset is given. A clear window, in which it stays under 1 just above the plasmon, is looked for only where the plasmon lies under 5 eV.", "At 633 nm, depending on the polarisation, it reflects 69% along a, 71% along b and 72% along c, a contrast of 3 points.", "Between 0.5 and 5 eV, a small sphere of it in water absorbs with its most prominent peak at 4.90 eV, where its cross-section for each volume is 87 μm² per μm³ and ε is −1.3 + 4.8i for the polarisation that absorbs most. The sphere's plasmon needs ε₁ near −3.5 and a small ε₂.", "From 7.35 eV to 8 eV, the highest that is looked at, ε₁ is negative for one polarisation and positive for another, and that is the widest of several such stretches. But to count as hyperbolic it has to be larger in size than ε₂ in both, and no such range is 0.05 eV wide. Within that stretch it comes nearest at 7.88 eV, where ε is −0.16 + 4.4i along a, 0.30 + 4.4i along b and 0.44 + 4.4i along c."]}, "run_times": {"this_property": ["r²SCAN single point with independent-particle optics (16 atoms, 240 k-points, 120-point k-mesh for the optics, 288 bands, k·p interpolation between the k-points): 8.0 min on 4 vCPUs (Intel Xeon)."]}}